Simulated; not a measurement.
{"formula": "CuFe2Se4", "space_group": "Fd-3m", "property": "Bader charges", "method": {"name": "r²SCAN, with Bader's analysis of the density", "program": "our DFT code", "known_error": "In our tests on over 100 crystals, our DFT code's and VASP's mean charges of an element differed by 0.01 e in the median, and by about 0.3 e at most, in perchlorates, where our DFT code's match a calculation with all the electrons."}, "notes": ["A Bader charge is not an oxidation state: in a salt it's usually smaller, and in an alloy it also counts how the atoms share the space.", "Our own script averages the atoms' charges, and gives any maximum of the density on a bond between two like atoms of a non-metal or metalloid to those atoms.", "Electrons between the atoms, as in an electride, count as an atom's unless the density has a maximum there.", "The remaining notes are on the crystal's structure and ground state.", "Without a U, r²SCAN can turn an insulating sulfide or selenide with moments into a metal, as r²SCAN did GaV₄S₈ in our tests, though most such metals had no gap in HSE06 either.", "r²SCAN can give a metal moments that are too large, or that the real one lacks, and can choose the wrong order."], "caution": "The crystal's structure or ground state is in some doubt; see the notes after the results.", "structure": {"origin_choice": 2, "cell": {"a": 10.311}, "sites": [["Cu", "8a", 0.125, 0.125, 0.125], ["Fe", "16d", 0.5, 0.5, 0.5], ["Se", "32e", 0.2574, 0.2574, 0.2574]], "relaxed_in": "r²SCAN", "starting_structure": "a calculated one from the Alexandria database"}, "values": {"mean_charges_e": {"Cu": 0.47, "Fe": 1.0, "Se": -0.62}, "mean_basin_volumes_Å3": {"Cu": 14.8, "Fe": 10.8, "Se": 25.2}}, "ground_state": {"method": "r²SCAN", "program": "our DFT code", "energy_above_hull_meV_per_atom": 70, "magnetic_order": "antiferromagnetic", "kind_of_order_is_decided_in_this_method": false}, "notes_on_the_results": {"notes": ["The remaining notes are on the crystal's structure and ground state.", "The magnetic order is undecided, since the lowest states are too close to rank with confidence.", "In its magnetic order, a distortion strains the crystal by up to 0.2%, which is averaged out in the structure that is given."]}, "run_times": {"this_property": ["Our DFT code, r²SCAN single point with Bader charges (14 atoms, 7×7×7 k-mesh, spin-polarised): 85 s on 16 vCPUs (Intel Xeon)."]}}